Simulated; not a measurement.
{"formula": "Ba3YIrO6", "space_group": "R-3c", "property": "Mössbauer parameters", "of": {"nucleus": "193Ir"}, "method": {"name": "r²SCAN", "program": "dft", "known_error": "These runs use's own PAW data, which differ from the ground state's."}, "notes": ["Spin–orbit coupling is left out, which can move the gradients at and beside Ir. In our tests it moved some heavy elements' by next to nothing, and Bi's in Bi₂Se₃ by over half.", "The remaining notes are on the crystal's structure and ground state.", "In our tests on compounds of Rh, Ir, Pd, Pt or Au with oxygen or a halogen, the gap in r²SCAN was typically 30 to 50% narrower than HSE06's, which may itself be too wide.", "With spin–orbit coupling a gap in r²SCAN is usually too narrow, so it needn't be nearer the real one than the gap without."], "structure": {"cell": {"a": 10.286, "c": 11.64}, "sites": [["Ba", "18e", 0.3675, 0, 0.25], ["Y", "6a", 0, 0, 0.25], ["Ir", "6b", 0, 0, 0], ["O", "36f", 0.0184, 0.1684, 0.3857]], "relaxed_in": "r²SCAN", "starting_structure": "a guess, made by putting other elements into another crystal's structure, and relaxing or resizing it with learned potentials"}, "values": {"sites": {"Ir": {"isomer_shift_mm_per_s": -1.81, "quadrupole_splitting_mm_per_s": 0.61, "Vzz_1e21_V_per_m2": 3.94, "asymmetry": 0, "Vzz_axis": "along c"}}}, "ground_state": {"method": "r²SCAN", "program": "dft", "energy_above_hull_meV_per_atom": 0, "magnetic_order": "none"}, "notes_on_the_results": {"notes": ["The parameters are for atoms at rest. Velocities are for the γ ray of 73 keV. The splitting has the sign of eQVzz, for the ground level's tabulated quadrupole moment Q of +751 mb (Stone, IAEA, INDC(NDS)-0833, 2021).", "By Löwdin's projections in the DFT code, Ir's d orbitals hold 7.36 electrons, and dxy + dx²−y² − (dxz + dyz)/2 − dz² is +0.18, with z along the axis of Vzz. These counts move charge from anions to cations, so they compare only between sites with like neighbours, and to about 0.03 electron. A positive imbalance makes Vzz more positive, but uneven p orbitals, which aren't counted, often outweigh it.", "The isomer shift is against Ir metal, from the density at the nucleus by a straight line that is fitted to the measured shifts of 7 sites. So few sites make the known error itself unsure, and five of them are complex ions, which we calculated in salts of our own choice."]}, "run_times": {"this_property": ["r²SCAN single point with electric field gradients (22 atoms, 112 k-points): 18 s on 4 vCPUs (Intel Xeon).", "r²SCAN single point (22 atoms, 112 k-points): 26 s on 4 vCPUs (AMD EPYC).", "Together these used 2.9 vCPU-minutes."]}}